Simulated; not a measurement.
{"formula": "CsMgGaBr4", "space_group": "P2_1/m", "property": "spin–orbit splittings at the band edges", "method": {"name": "r²SCAN with spin–orbit coupling", "program": "dft", "known_error": "In our tests on 11 semiconductors with no atom heavier than tellurium, r²SCAN's split-off energies were typically 5% under the measured ones (in Carrier and Wei, arXiv:cond-mat/0403409), while its gaps are usually too narrow, and its spin splittings have had only one test against measurement (Sakano et al., arXiv:1205.3005)."}, "notes": ["The bands, and so the gap, were made self-consistent with spin–orbit coupling, with no atom moved.", "The crystal has an inversion, which with time reversal keeps every level twofold, so no band's spins are split.", "Coordinates of k are in the reciprocal axes of the conventional cell.", "The remaining notes are on the crystal's structure and ground state.", "The gap of a halide in r²SCAN+rVV10 is typically 25 to 35% too narrow, by our tests."], "caution": "The crystal's structure or ground state is in some doubt; see the notes after the results.", "values": {"r²SCAN_gap_without_the_coupling_eV": 3.47, "r²SCAN_gap_with_the_coupling_eV": 3.45, "valence_top_at": "zone-boundary point k = (0.5, 0, 0)", "conduction_bottom_at": "near k = (0.5, 0.25, 0)", "valence_spin_splitting_meV": 0, "valence_spin_splitting_coefficient_α_eV_Å": 0, "conduction_spin_splitting_meV": 0, "conduction_spin_splitting_coefficient_α_eV_Å": 0}, "structure": {"cell": {"a": 6.316, "b": 7.592, "c": 10.781, "beta": 114.34}, "sites": [["Cs", "2e", 0.1845, 0.25, 0.4156], ["Mg", "2e", 0.6908, 0.25, 0.805], ["Ga", "2e", 0.3797, 0.25, 1.0309], ["Br", "2e", 0.8485, 0.25, 0.6306], ["Br", "2e", 0.9347, 0.25, 0.0543], ["Br", "4f", 0.5669, 0.0156, 0.2541]], "relaxed_in": "r²SCAN+rVV10", "starting_structure": "a calculated one from the Alexandria database"}, "ground_state": {"method": "r²SCAN+rVV10", "program": "dft", "energy_above_hull_meV_per_atom": 109, "magnetic_order": "none"}, "notes_on_the_results": {"notes": ["Without the coupling, neither edge is a threefold level that lies clear of the other bands, so no split-off energy is given.", "The remaining notes are on the crystal's structure and ground state.", "The crystal's relaxation moved far from the starting structure."]}, "run_times": {"this_property": ["r²SCAN single point (14 atoms, 24 k-points): 7 s on 4 vCPUs (AMD EPYC).", "r²SCAN single point (14 atoms, 90 k-points): 4 s on 16 vCPUs (AMD EPYC).", "r²SCAN single point with band energies, 3 runs (14 atoms, 24 k-points): from 10 s (bands at 81 k-points) to 15 s (bands at 39 k-points) on 16 vCPUs (Intel Xeon), summing to 35 s.", "r²SCAN+SOC single point with band energies (14 atoms, 24 k-points, with a search for the band edges over many further k-points): 30 s on 16 vCPUs (Intel Xeon).", "Together these used 19 vCPU-minutes."]}}